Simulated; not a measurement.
{"formula": "GaAlSb2", "space_group": "R3m", "property": "piezoelectric response", "method": {"name": "r²SCAN+rVV10, from the Berry phases and stresses of strained cells, the Born charges and the vibrations at Γ, at 0 K, with the response to a field in r²SCAN", "program": "dft", "known_error": "In our tests of r²SCAN on three crystals like wurtzite, d₃₃ was 2 to 20% from the measured one, and a soft crystal's coefficients, or those whose electrons' and atoms' parts largely cancel, can be much further off."}, "notes": ["The coefficients are the independent ones of one domain, in Voigt's notation, with x along a and y in the plane of a and b. e is for a held strain, and d for a free crystal.", "The values leave out spin–orbit coupling.", "The remaining notes are on the crystal's structure and ground state.", "Without spin–orbit coupling, a narrow gap in r²SCAN+rVV10 of a compound of Sb, Te, Hg or Tl can be too wide as well as too narrow.", "With spin–orbit coupling a gap in r²SCAN+rVV10 is usually too narrow, so it needn't be nearer the real one than the gap without."], "caution": "Some of these results are doubtful; see the notes after them.", "structure": {"cell": {"a": 4.337, "c": 21.236}, "sites": [["Ga", "3a", 0, 0, 0], ["Al", "3a", 0, 0, 0.4997], ["Sb", "3a", 0, 0, 0.1246], ["Sb", "3a", 0, 0, 0.6253]], "relaxed_in": "r²SCAN+rVV10", "starting_structure": "a calculated one from the Materials Project"}, "values": {"largest_longitudinal_e_C_per_m2": 0.18, "largest_longitudinal_d_pC_per_N": 2.1, "largest_shear_d_pC_per_N": 3.8, "size_of_hydrostatic_d_pC_per_N": 0.0, "largest_longitudinal_g_mV_m_per_N": 17.3, "largest_thickness_coupling_k2_percent": 0.2, "largest_shear_thickness_coupling_k2_percent": 0.5, "largest_clamped_film_e31f_C_per_m2": 0.16, "largest_harvesting_figure_GPa": 0.2, "e_C_per_m2": {"e15": 0.1, "e22": 0.12, "e31": 0.07, "e33": -0.15}, "d_pC_per_N": {"d15": 2.5, "d22": 1.4, "d31": 0.9, "d33": -1.8}, "elastic_constants_GPa": {"C11": 107, "C12": 34.6, "C13": 28.5, "C33": 113, "C44": 29.5, "C14": -9.0}}, "ground_state": {"method": "r²SCAN+rVV10", "program": "dft", "energy_above_hull_meV_per_atom": 3, "magnetic_order": "none"}, "notes_on_the_results": {"notes": ["The longitudinal e is largest in size along (x, y, z) = (0.00, 0.94, 0.35), at +0.18 C/m². Of that, +0.70 comes from the electrons with the atoms held, and −0.52 from the atoms' shifts.", "A plate's most nearly longitudinal thickness vibration has a coupling k² of up to 0.2%, with the plate's normal along (x, y, z) = (0.00, 0.94, 0.35). Along it, the static permittivity with the cell held is 13.8, and the stiffness against stretching is 113 GPa. A shear thickness vibration's k² is up to 0.5%, with the normal along a.", "In a film that its substrate holds in the plane, the transverse coefficient e₃₁,f, which is the charge on its faces for a stretch in the plane, is up to 0.16 C/m² in size, with the film's normal along (x, y, z) = (0.00, −0.81, 0.58). The harvesting figure e₃₁,f²/ε is up to 0.2 GPa, with the normal along (x, y, z) = (0.00, −0.81, 0.58), where the film's relative permittivity is 13.8.", "In size, the largest longitudinal d is 2.1 pC/N, along (x, y, z) = (0.00, 0.93, 0.36). The largest voltage coefficient g of a plate with electrodes on its faces, which is d over the free crystal's permittivity, both along its normal, is 17.3 mV m/N, along (x, y, z) = (0.00, 0.93, 0.36). The largest shear coefficient of any cut is 3.8 pC/N in size, with the field along a, and the shear in a plane that contains the field. The hydrostatic coefficient, which is the polarisation that an equal pressure on all sides gives, is 0.0 pC/N in size. For a field along the polar axis, in whichever sense gives the larger result, the least of the three principal strain coefficients is −0.9 pC/N.", "The electrons' and the atoms' parts largely cancel, so e and the figures that follow from it are rough."]}, "run_times": {"this_property": ["r²SCAN+rVV10 finite-difference Γ-point phonons with their ground state (4 atoms, 392 k-points): 56 s on 16 vCPUs (AMD EPYC).", "r²SCAN DFPT permittivity and Born charges with their ground state (4 atoms, 392 k-points, 1,728-point k-mesh for the field's response in a reduced basis): 95 s on 16 vCPUs (AMD EPYC).", "r²SCAN+rVV10 single point with Berry-phase polarisation (4 atoms, 11×11×11 k-mesh): 23 s on 4 vCPUs (AMD EPYC).", "r²SCAN+rVV10 single point with Berry-phase polarisation, 4 runs (4 atoms, 11×11×11 k-mesh): 27 to 37 s each on 16 vCPUs, summing to 2.1 min.", "Together these used 76 vCPU-minutes."]}}